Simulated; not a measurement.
{"formula": "Ca3Ir", "space_group": "Pnma", "property": "relaxed structure and formation energy", "method": {"name": "r²SCAN", "program": "our DFT code", "known_error": "On alloys and other crystals with few anions or none in our tests, it missed measured formation enthalpies by 0.05 eV per atom and volumes by 1.5% on average. Its competing phases and elements may have used any of our builds. Put on one zero, their energies agreed within 0.13 meV per atom in nine of ten, but about one magnetic run in fifty ended in another state."}, "notes": ["A learned potential took the relaxation's first steps, and DFT finished it. No distortion of lower symmetry was looked for, except any that an order of spins or orbitals brings, so the crystal may be unstable against one.", "The values with spin–orbit coupling rest on a further run, with no atom moved. All the others leave it out. In our tests on six compounds, our DFT code and VASP differed by 0.01 eV per atom on average in the coupling's effect on the formation energy.", "The hull is built from a list of measured and predicted phases of these elements, in the same method. Most of those were relaxed by a learned potential and then loosely by DFT, which in a few left the potential's cell as it was.", "In our tests the cohesive energies of 22 transition metals missed by 0.4 eV per atom on average, and a compound carries its elements' errors in proportion.", "The states at the Fermi level are averaged over about 0.1 eV.", "A label such as Ca1 counts that element's sites, in the structure's order.", "The formation energy is relative to fcc Ca and fcc Ir."], "structure": {"cell": {"a": 7.757, "b": 9.252, "c": 6.412}, "sites": [["Ca", "4c", 0.0426, 0.25, 0.1384], ["Ca", "8d", 0.166, 0.0667, 0.6573], ["Ir", "4c", 0.3733, 0.25, 0.9564]], "relaxed_in": "r²SCAN", "before_relaxation": {"source": "a calculated one from the Alexandria database", "space_group": "Pnma", "cell": {"a": 7.811, "b": 9.287, "c": 6.373}, "sites": [["Ca", "4c", 0.04, 0.25, 0.1335], ["Ca", "8d", 0.1675, 0.0652, 0.6538], ["Ir", "4c", 0.374, 0.25, 0.9528]]}}, "values": {"formation_energy_eV_per_atom": -0.327, "energy_above_hull_meV_per_atom": 0, "cohesive_energy_eV_per_atom": 3.67, "band_gap_eV": 0.0, "states_at_fermi_level_per_eV_per_atom": 0.43, "unenhanced_sommerfeld_coefficient_mJ_per_K2_per_mol_of_atoms": 1.01, "density_g_per_cm3": 4.51, "volume_Å3_per_atom": 28.76, "magnetic_order": "none", "formation_energy_with_spin_orbit_eV_per_atom": -0.301, "band_gap_with_spin_orbit_eV": 0.0, "states_at_fermi_level_with_spin_orbit_per_eV_per_atom": 0.41, "dimensions_of_bonding": 3, "is_polar": false, "nearest_neighbours_Å": {"Ca–Ir": 2.82}, "neighbours": {"Ca1": "2 Ir at 2.82 and 2.91 Å (141° apart) and 6 Ca (2 at 3.59, 2 at 3.65 and 2 at 3.70 Å)", "Ca2": "3 Ir (1 at 2.93, 1 at 3.02 and 1 at 3.21 Å) and 7 Ca at 3.39 to 3.70 Å", "Ir": "8 Ca at 2.82 to 3.21 Å"}, "lowest_mixture_of_other_formulas": [{"formula": "Ca5Ir2", "space_group": "C2/c", "share_of_atoms": 0.583, "formation_energy_eV_per_atom": -0.347, "structure_is_from": "Alexandria"}, {"formula": "Ca4Ir", "space_group": "I4_1/amd", "share_of_atoms": 0.417, "formation_energy_eV_per_atom": -0.276, "structure_is_by_analogy": true}], "energy_above_that_mixture_meV_per_atom": -10}, "notes_on_the_results": {"notes": ["Another structure of this formula, one built by analogy with a form of Mg₃Ir, in space group P6_3cm, lies 85 meV per atom above the crystal.", "The relaxed crystal is itself among the listed phases, one from Alexandria.", "No moments survive from a start with parallel spins."]}, "run_times": {"relaxation_and_ground_state": ["The learned potential PET-MAD, first guess at the structure, which DFT may not use (16 atoms): 9 s on 4 vCPUs (Intel Xeon).", "Our DFT code, r²SCAN single point, 2 runs (16 atoms, spin-polarised): 13 s (24 k-points) and 21 s (72 k-points, light settings) on 16 vCPUs (Intel Xeon).", "Our DFT code, r²SCAN single point, 2 runs (16 atoms): 15 s (72 k-points, light settings) and 25 s (200 k-points) on 4 vCPUs.", "Our DFT code, r²SCAN relaxation (16 atoms, 90 k-points, 4 steps): 22 s on 4 vCPUs (AMD EPYC 9R45).", "Our DFT code, r²SCAN single point with band energies (16 atoms, 120 k-points, bands at 114 k-points): 25 s on 16 vCPUs (Intel Xeon).", "Our DFT code, r²SCAN single point with density of states (16 atoms, 54 k-points, 432-point k-mesh for the density of states): 32 s on 4 vCPUs (Intel Xeon 6975P-C).", "Our DFT code, r²SCAN+SOC single point with density of states (16 atoms, 54 k-points, 432-point k-mesh for the density of states): 1.7 min on 16 vCPUs (AMD EPYC).", "Together these used 50 vCPU-minutes."]}}